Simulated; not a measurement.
{"formula": "Cs3Yb(SO4)3", "space_group": "Cc", "property": "surface energy and band edges", "of": {"face": "(1 1 0)", "terminations": ["Cs (out of CsO), with O (out of CsO) at 0.34 Å, Cs at 1.04 Å and O at 1.30 Å beneath it as cut", "Cs (out of CsO), with O (out of CsO) at 0.34 Å and Cs at 1.09 Å beneath it as cut"]}, "method": {"name": "r²SCAN on a slab", "program": "dft"}, "notes": ["The cut isn't flat, but goes round some atoms.", "The slab's two sides differ, so its energy and stress are their means, and any pair of numbers is in the order of the terminations.", "The slab is bare and stoichiometric. A learned potential (PET-OMat) chose its cut and starting positions, from which r²SCAN relaxed it, with its middle held.", "The values leave out spin–orbit coupling.", "The remaining notes are on the crystal's structure and ground state.", "r²SCAN binds trivalent Yb too weakly, by about 0.6 eV for each Yb atom beyond its usual error, and divalent YbCl₂ by 0.4, in our tests against measurement. It also puts Yb's filled 4f levels too high, which narrows the gap of a compound of divalent Yb or closes it.", "Beside the open 4f shell of trivalent Ce, Eu or Yb, the gap in r²SCAN usually opens at the 4f levels, and was 4 to 8 times too narrow in our tests on five oxides.", "With spin–orbit coupling a gap in r²SCAN is usually too narrow, so it needn't be nearer the real one than the gap without.", "r²SCAN can choose the wrong magnetic order, or give one to a crystal that really has none."], "caution": "Some of these results are doubtful; see the notes after them.", "structure": {"cell": {"a": 11.281, "b": 16.191, "c": 9.538, "beta": 124.26}, "sites": [["Cs", "4a", 0, 0.0674, 0], ["Cs", "4a", 0.0869, 0.2364, 0.3932], ["Cs", "4a", 0.2842, 0.3047, 0.0227], ["Yb", "4a", 0.4546, 0.0006, 0.1895], ["S", "4a", 0.2173, 0.4416, 0.6044], ["S", "4a", 0.2396, 0.1023, 0.7931], ["S", "4a", 0.41, 0.1597, 0.4043], ["O", "4a", 0.083, 0.1088, 0.6927], ["O", "4a", 0.109, 0.4269, 0.4184], ["O", "4a", 0.1352, 0.4559, 0.6828], ["O", "4a", 0.2611, 0.1705, 0.2613], ["O", "4a", 0.2799, 0.0355, 0.718], ["O", "4a", 0.2921, 0.0756, 0.9696], ["O", "4a", 0.3037, 0.4857, 0.1285], ["O", "4a", 0.3049, 0.3672, 0.6784], ["O", "4a", 0.3076, 0.1801, 0.7985], ["O", "4a", 0.4143, 0.1133, 0.5432], ["O", "4a", 0.4844, 0.2386, 0.4705], ["O", "4a", 0.4895, 0.1089, 0.3509]], "relaxed_in": "r²SCAN", "starting_structure": "a calculated one from the Materials Project", "slab": {"atoms": 114, "thickness_A": 24.2, "surface_cell": {"a": 9.54, "b": 9.87, "gamma": 108.8}}}, "values": {"mean_surface_energy_J_per_m2": null, "ionisation_energy_eV": null, "electron_affinity_eV": null}, "ground_state": {"method": "r²SCAN", "program": "dft", "energy_above_hull_meV_per_atom": 0, "magnetic_order": "antiferromagnetic", "kind_of_order_is_decided_in_this_method": false}, "notes_on_the_results": {"notes": ["More than 3.5 Å below the face, neighbouring atoms move 0.6 Å against each other as the slab relaxes, so it may no longer be a piece of this crystal. So its figures are unreliable, and none is given as a value.", "The cut breaks 19.1 Cs–O (3.06 to 3.70 Å) bonds per nm², besides 1.1 Cs–O (3.75 Å) contacts, for the two new faces together.", "The remaining notes are on the crystal's structure and ground state.", "The crystal's relaxation began in space group R3c with 38 atoms in the primitive cell, and didn't keep that symmetry.", "The magnetic order is undecided, since the lowest states are too close to rank with confidence.", "The gap depends on the order: in r²SCAN and on the same k-points, another state, with a net moment of 1.0 μB per formula unit, has a gap that is 0.06 eV narrower.", "The ground state's band edges weren't searched for again with spin–orbit coupling, so its gap with that may be too wide."], "on_the_method": {"known_error": "None applies, since it gives no value."}}, "run_times": {"this_property": ["The learned potential PET-OMat, first guess at the structure, which DFT may not use (38 atoms): 12 s on 4 vCPUs (Intel Xeon).", "The learned potential PET-OMat, screening and relaxations of candidate slabs, 5 runs: from 12 s (at most 96 atoms) to 12 min (at most 200 atoms, 7 faces) on 16 vCPUs (Intel Xeon), summing to 31 min.", "r²SCAN relaxation in a fixed cell, 9 runs (spin-polarised, cell with vacuum): from 3.6 min (76 atoms, 9 k-points, 7 steps) to 17 min (114 atoms, 9 k-points, 10 steps) on 16 vCPUs, summing to 89 min.", "r²SCAN relaxation in a fixed cell (190 atoms, 6 k-points, spin-polarised, cell with vacuum, 10 steps): 19 min on 32 vCPUs (AMD EPYC).", "r²SCAN single point, 18 runs (spin-polarised): from 71 s (76 atoms, 4 k-points, cell with vacuum) to 14 min (190 atoms, 6 k-points, cell with vacuum) on 16 vCPUs (AMD EPYC), summing to 79 min.", "r²SCAN single point with band energies, 7 runs (spin-polarised): from 40 s (38 atoms, 16 k-points, bands at 1 k-point) to 25 min (190 atoms, 6 k-points, bands at 14 k-points, cell with vacuum) on 16 vCPUs (AMD EPYC), summing to 58 min.", "HSE06 single point with band energies (38 atoms, 2×2×2 k-mesh, bands at 2 k-points, spin-polarised): 33 min on 32 vCPUs (AMD EPYC).", "HSE06 single point, with its SCF unconverged, 3 runs (76 atoms, 4 k-points, spin-polarised, cell with vacuum): 15 to 29 min each on 32 vCPUs (AMD EPYC), summing to 59 min.", "HSE06 single point (76 atoms, 4 k-points, spin-polarised, cell with vacuum): 12 h on 32 vCPUs (AMD EPYC).", "Together these used 505 vCPU-hours.", "These runs were for 5 cuts of its faces together."]}}